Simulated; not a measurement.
{"formula": "Zn2MnTeO6", "space_group": "C2/c", "property": "band gap and magnetic moments under pressure", "method": {"name": "r²SCAN+U (U = 1.7 eV on Mn), from cells of slightly less and more volume with the shape and atoms relaxed, at 0 K", "program": "dft", "known_error": "In our tests of r²SCAN on nine mostly stiff crystals without moments, the gap's dE/d ln V was on average 1.0 eV from the measured one and its dE/dP 7 meV per GPa, though a soft crystal's error per GPa can be many times that, and those tests say nothing of a magnet's slopes."}, "notes": ["The slopes leave out spin–orbit coupling, which can change them.", "The remaining notes are on the crystal's structure and ground state.", "In our tests on oxides of divalent Mn or Ni, the gap in r²SCAN with a U was mostly too narrow, by up to 1.8 eV.", "r²SCAN+U can choose the wrong magnetic order, or give one to a crystal that really has none."], "values": {"gap_slope_with_pressure_meV_per_GPa": 8.5, "gap_slope_with_log_volume_eV": -1.24, "least_direct_gap_slope_with_log_volume_eV": -1.15, "log_moment_slope_with_log_volume": 0.07, "hydrostatic_bulk_modulus_GPa": 146}, "structure": {"cell": {"a": 9.602, "b": 9.184, "c": 5.418, "beta": 97.12}, "sites": [["Zn", "8f", 0.1822, 0.097, 0.2984], ["Mn", "4e", 0, 0.4146, 0.25], ["Te", "4e", 0, 0.768, 0.25], ["O", "8f", 0.1032, 0.2461, 0.0734], ["O", "8f", 0.1126, 0.3931, 0.6337], ["O", "8f", 0.1264, 0.0906, 0.6381]], "relaxed_in": "r²SCAN+U (U = 1.7 eV on Mn)", "starting_structure": "a calculated one from the Alexandria database"}, "ground_state": {"method": "r²SCAN+U", "program": "dft", "energy_above_hull_meV_per_atom": 13, "band_gap_eV": 0.87, "band_gap_with_spin_orbit_eV": 0.87, "magnetic_order": "antiferromagnetic"}, "notes_on_the_results": {"notes": ["With 2% less and more volume (steps of 0.02 in ln V), and the shape and atoms relaxed, in the same magnetic order, the pressure changes by +3.04 and −2.80 GPa, which is a bulk modulus of 146 GPa. Each 1% of volume changes a by 0.43%, b by 0.29% and c by 0.27%, and the angles too.", "The r²SCAN+U gap changes by +25 meV when squeezed and by −25 meV when stretched, so dE/d ln V is −1.24 eV and dE/dP is 8.5 meV per GPa.", "The least direct gap changes by +23 meV when squeezed and by −23 meV when stretched, so its dE/d ln V is −1.15 eV and its dE/dP is 7.9 meV per GPa.", "The integral of the spin density's size, which is 0.49 μB per atom, changes by −0.13% when squeezed and by +0.13% when stretched, so d ln m/d ln V is 0.07."]}, "run_times": {"this_property": ["r²SCAN+U relaxation in a fixed cell, 7 runs (20 atoms, 160 k-points, spin-polarised): from 42 s (4 steps) to 1.7 min (5 steps) on 16 vCPUs (AMD EPYC), summing to 8.1 min.", "r²SCAN+U single point with band energies, 3 runs (20 atoms, 160 k-points, bands at 58 k-points, spin-polarised): 30 to 44 s each on 16 vCPUs (AMD EPYC), summing to 1.9 min.", "Together these used 2.6 vCPU-hours."]}}